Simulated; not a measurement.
{"formula": "SrCa2Cu2", "space_group": "Cmc2_1", "property": "Bader charges", "method": {"name": "r²SCAN+rVV10, with Bader's analysis of the density", "program": "our DFT code", "known_error": "In our tests on over 100 crystals, our DFT code's and VASP's mean charges of an element differed by 0.01 e in the median, and by about 0.3 e at most, in perchlorates, where our DFT code's match a calculation with all the electrons."}, "notes": ["Sites are numbered by element in the order of the structure's list, and are given only where an element's atoms differ by 0.05 e or more.", "A Bader charge is not an oxidation state: in a salt it's usually smaller, and in an alloy it also counts how the atoms share the space.", "Our own script averages the atoms' charges, and gives any maximum of the density on a bond between two like atoms of a non-metal or metalloid to those atoms.", "Electrons between the atoms, as in an electride, count as an atom's unless the density has a maximum there."], "values": {"mean_charges_e": {"Sr": 1.07, "Ca": 0.87, "Cu": -1.4}, "charges_of_unlike_sites_e": {"Ca1": 1.28, "Ca2": 0.45}, "mean_basin_volumes_Å3": {"Sr": 27.0, "Ca": 26.4, "Cu": 33.3}}, "structure": {"cell": {"a": 4.23, "b": 22.42, "c": 6.172}, "sites": [["Sr", "4a", 0, 0.1026, 0], ["Ca", "4a", 0, 0.2722, 0.2288], ["Ca", "4a", 0, 0.4412, 0.9963], ["Cu", "4a", 0, 0.1556, 0.4722], ["Cu", "4a", 0, 0.3246, 0.7802]], "relaxed_in": "r²SCAN+rVV10", "starting_structure": "a calculated one from the Alexandria database"}, "ground_state": {"method": "r²SCAN+rVV10", "program": "our DFT code", "energy_above_hull_meV_per_atom": 22, "magnetic_order": "none"}, "run_times": {"this_property": ["Our DFT code, r²SCAN+rVV10 single point with Bader charges (10 atoms, 336 k-points): 19 s on 16 vCPUs (AMD EPYC)."]}}